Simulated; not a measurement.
{"formula": "CaCu5", "space_group": "R32", "property": "relaxed structure and formation energy", "method": {"name": "r²SCAN", "program": "dft", "known_error": "On alloys and other crystals with few anions or none in our tests, it missed measured formation enthalpies by 0.05 eV per atom and volumes by 1.5% on average. Its competing phases and elements may have used any of our builds. Put on one zero, their energies agreed within 0.13 meV per atom in nine of ten, but about one magnetic run in fifty ended in another state."}, "notes": ["The hull is built from a list of measured and predicted phases of these elements, in the same method. Most of those were relaxed by a learned potential and then loosely by DFT, which in a few left the potential's cell as it was.", "In our tests the cohesive energies of 22 transition metals missed by 0.4 eV per atom on average, and a compound carries its elements' errors in proportion.", "The states at the Fermi level are averaged over about 0.1 eV.", "A label such as Cu1 counts that element's sites, in the structure's order.", "The formation energy is relative to fcc Ca and fcc Cu."], "structure": {"cell": {"a": 4.762, "c": 12.947}, "sites": [["Ca", "3a", 0, 0, 0], ["Cu", "6c", 0, 0, 0.3179], ["Cu", "9e", 0.2954, 0, 0.5]], "relaxed_in": "r²SCAN", "before_relaxation": {"source": "a guess, made by putting other elements into a known structure and scaling its cell", "space_group": "R32", "cell": {"a": 4.703, "c": 13.266}, "sites": [["Ca", "3a", 0, 0, 0], ["Cu", "6c", 0, 0, 0.3314], ["Cu", "9e", 0.3234, 0, 0.5]]}}, "values": {"formation_energy_eV_per_atom": 0.15, "energy_above_hull_meV_per_atom": 265, "cohesive_energy_eV_per_atom": 3.44, "band_gap_eV": 0.0, "states_at_fermi_level_per_eV_per_atom": 0.32, "unenhanced_sommerfeld_coefficient_mJ_per_K2_per_mol_of_atoms": 0.75, "density_g_per_cm3": 7.01, "volume_Å3_per_atom": 14.12, "magnetic_order": "none", "dimensions_of_bonding": 3, "is_polar": false, "nearest_neighbours_Å": {"Cu–Cu": 2.44, "Ca–Cu": 2.74}, "neighbours": {"Ca": "12 Cu (6 at 2.74 and 6 at 2.76 Å) [anticuboctahedron]", "Cu1": "9 Cu (3 at 2.58, 3 at 2.75 and 3 at 2.78 Å) and 3 Ca at 2.76 Å [anticuboctahedron]", "Cu2": "10 Cu at 2.44 to 2.92 Å and 2 Ca at 2.74 Å [anticuboctahedron]"}, "lowest_mixture_of_other_formulas": [{"formula": "Ca2Cu7", "space_group": "R-3m", "share_of_atoms": 0.525, "formation_energy_eV_per_atom": -0.106, "structure_is_from": "Alexandria"}, {"formula": "Ca2Cu17", "space_group": "R-3m", "share_of_atoms": 0.475, "formation_energy_eV_per_atom": -0.061, "structure_is_from": "Alexandria"}], "energy_above_that_mixture_meV_per_atom": 235}, "notes_on_the_results": {"notes": ["DFT reaches this structure both by itself and after a learned potential has taken the relaxation's first steps. No distortion of lower symmetry was looked for, except any that an order of spins or orbitals brings, so the crystal may be unstable against one.", "The crystal lies 265 meV per atom above another structure of this formula, one from the Materials Project in space group P6/mmm. That structure has a formation energy of −0.115 eV per atom and 14.7 Å³ per atom, and is listed with 6 atoms in its primitive cell. On its own mesh of k-points, that structure's gap is zero in r²SCAN. The Materials Project or the COD lists a sample in that space group.", "No lower state came from starting with parallel spins."]}, "run_times": {"relaxation_and_ground_state": ["The learned potential PET-MAD, first guess at the structure, which DFT may not use (6 atoms): 14 s on 4 vCPUs (Intel Xeon).", "r²SCAN single point, 6 runs (6 atoms): from 12 s (100 k-points, spin-polarised) to 31 s (11×11×11 k-mesh) on 4 vCPUs (Intel Xeon), summing to 1.8 min.", "r²SCAN relaxation, 2 runs (6 atoms, 5 steps): 17 s (200 k-points) and 26 s (448 k-points) on 4 vCPUs (Intel Xeon).", "r²SCAN relaxation (6 atoms, 11×11×11 k-mesh, 4 steps): 6 s on 16 vCPUs (AMD EPYC).", "r²SCAN single point with band energies (6 atoms, 8×8×8 k-mesh, bands at 288 k-points): 51 s on 4 vCPUs (Intel Xeon).", "Together these used 16 vCPU-minutes."]}}